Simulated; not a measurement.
{"formula": "AgBi2RuO8", "space_group": "Cmmm", "property": "lattice thermal conductivity", "of": {"temperature_K": 600}, "method": {"name": "the phonons' Boltzmann equation with three-phonon, four-phonon and isotope scattering but none by electrons or spins, and wave-like tunnelling between branches, on forces from r²SCAN", "program": "The DFT code, phono3py 4.13 and FourPhonon 1.3, with our own scripts for the force constants", "known_error": "In our test on six metals, against the lattice's part in published calculations that have the electrons' scattering, three came within 15% and three were about 2 to 4 times too high, and four carbides and nitrides that we checked for their high values were 4 to 9 times too high."}, "notes": ["The crystal is taken as perfectly ordered, and any mixing of its elements on one kind of site, as in a solid solution, would usually lower the conductivity, and greatly if their masses differ widely.", "The conductivity is a mean over directions, for the perfect lattice as it is at 0 K, whether or not that survives to this temperature.", "The force constants were fitted to the forces in 58 randomly displaced supercells, without the long-range forces of Born charges, which need a gap.", "The forces are those of the antiferromagnetic state that was calculated, at 0 K. Heat that the spins carry is left out, and so is their scattering of phonons. That scattering would lower the lattice's part, above all where the spins are disordered.", "In r²SCAN the crystal has no gap, or one of under 0.1 eV. Heat that electrons carry, which is most of a good metal's, is left out, and so is their scattering of phonons. In our test, InAs, InSb and black phosphorus, whose calculated gaps are under 0.1 eV, came within 13% of their measured conductivities. Cu, TiC and θ-TaN came within 15% of the lattice's part in published calculations that have that scattering, but W was 4 times as high. Al was about 2 to 3.5 times as high as published even without it. TiN, HfN, TaC and NbC, which were checked for their high values, were 4 to 9 times as high as published lattice parts.", "The strongest bonds set the cubic forces' share, which says little of a loosely held atom.", "The carriers' medians are weighted by the heat that each mode carries, and that of the free path needn't be the product of the other two. These medians follow whichever modes still carry the heat, so more scattering can raise them.", "Branches are counted from the lowest at each wavevector.", "The phonons' mesh has 686 wavevectors, and a listed mode's share of the heat is that of all its equivalent wavevectors together. The modes nearest Γ also stand for the longer waves that the mesh misses, so their shares, and those of the lowest frequencies, depend on the mesh.", "Tunnelling between branches is in the conductivity, and is left out of the shares of the heat and of the medians.", "The heat capacity and the diffusivity too are the vibrations' alone.", "The supercells' electrons are smeared by 0.2 eV, which weakens any anomaly that comes from the Fermi surface.", "Wavevectors q are in the reciprocal axes of the conventional cell.", "The vibrations are calculated without spin–orbit coupling, which can shift them with such heavy atoms.", "The remaining notes are on the crystal's structure and ground state.", "Without a U, r²SCAN can turn an insulating oxide or halide with moments into a metal.", "The magnetic orders were compared without spin–orbit coupling, which is strong on Ru, and can change which is lowest.", "r²SCAN can give a metal moments that are too large, or that the real one lacks, and can choose the wrong order."], "caution": "Some of these results are doubtful; see the notes after them.", "structure": {"cell": {"a": 6.719, "b": 6.762, "c": 6.888}, "sites": [["Ag", "2a", 0, 0, 0], ["Bi", "4l", 0, 0.5, 0.2529], ["Ru", "2d", 0, 0, 0.5], ["O", "4g", 0.3041, 0, 0], ["O", "4h", 0.2912, 0, 0.5], ["O", "8n", 0, 0.1844, 0.2838]], "relaxed_in": "r²SCAN", "starting_structure": "a calculated one from the Alexandria database"}, "values": {"conductivity_W_per_m_K": 3.7, "conductivity_by_axis_W_per_m_K": {"a": 4.3, "b": 3.1, "c": 3.5}, "isotopically_pure_conductivity_W_per_m_K": 3.7, "conductivity_in_100_nm_grains_W_per_m_K": 3.0, "conductivity_by_axis_within_one_100_nm_grain_W_per_m_K": {"a": 3.5, "b": 2.7, "c": 3.0}, "frequency_below_which_heat_is_carried_in_100_nm_grains_cm-1": {"50%": 70, "90%": 180}, "percent_of_heat_by_the_lowest_three_branches_in_100_nm_grains": 57, "lattice_thermal_diffusivity_mm2_per_s": 1.2, "isochoric_heat_capacity_MJ_per_m3_K": 3.01, "heat_carriers": {"median_free_path_nm": 12, "median_speed_km_per_s": 2.6, "median_lifetime_ps": 4.0, "percent_of_heat_capacity_that_carries_half_the_heat": 1.4}, "frequency_below_which_heat_is_carried_cm-1": {"50%": 59, "90%": 164}, "percent_of_heat_by_frequency_cm-1": {"0 to 25": 10, "25 to 50": 28, "50 to 75": 24, "75 to 100": 14, "100 to 125": 7, "125 to 150": 6, "150 to 175": 3, "175 to 200": 2, "200 to 225": 1, "225 to 250": 0, "over 250": 5}, "percent_of_heat_by_branch": {"1": 23, "2": 23, "3": 17, "4": 8, "5": 8, "6": 3, "7 to 36": 18}, "modes_that_carry_the_most_heat": [{"branch": 2, "at": "q = (1/7, 0, 0)", "equivalent_wavevectors": 2, "frequency_cm-1": 19, "speed_km_per_s": 2.6, "lifetime_ps": 77, "percent_of_heat": 2.5}, {"branch": 3, "at": "q = (0, 0, 1/7)", "equivalent_wavevectors": 2, "frequency_cm-1": 42, "speed_km_per_s": 5.9, "lifetime_ps": 14, "percent_of_heat": 2.2}, {"branch": 3, "at": "q = (1/7, 1/7, 0)", "equivalent_wavevectors": 4, "frequency_cm-1": 46, "speed_km_per_s": 4.7, "lifetime_ps": 12, "percent_of_heat": 2.0}, {"branch": 1, "at": "q = (1/7, 1/7, 1/7)", "equivalent_wavevectors": 8, "frequency_cm-1": 32, "speed_km_per_s": 2.6, "lifetime_ps": 20, "percent_of_heat": 1.9}, {"branch": 3, "at": "q = (1/7, 0, 0)", "equivalent_wavevectors": 2, "frequency_cm-1": 43, "speed_km_per_s": 5.9, "lifetime_ps": 11, "percent_of_heat": 1.8}, {"branch": 3, "at": "q = (1/7, 1/7, 1/7)", "equivalent_wavevectors": 8, "frequency_cm-1": 59, "speed_km_per_s": 4.7, "lifetime_ps": 5.7, "percent_of_heat": 1.8}, {"branch": 2, "at": "q = (0, 0, 1/7)", "equivalent_wavevectors": 2, "frequency_cm-1": 18, "speed_km_per_s": 2.5, "lifetime_ps": 56, "percent_of_heat": 1.6}, {"branch": 3, "at": "q = (1/7, 0, 1/7)", "equivalent_wavevectors": 4, "frequency_cm-1": 56, "speed_km_per_s": 5.3, "lifetime_ps": 7.3, "percent_of_heat": 1.6}], "heat_capacity_weighted_anharmonic_linewidth_percent_of_frequency": 6.3, "cubic_forces_at_classical_thermal_displacements_percent_of_harmonic": 25, "four_phonon_percent_of_heat_carrying_phonons_scattering": 15, "tunnelling_percent_of_conductivity": 13}, "ground_state": {"method": "r²SCAN", "program": "dft", "energy_above_hull_meV_per_atom": 80, "magnetic_order": "antiferromagnetic"}, "notes_on_the_results": {"notes": ["The conductivity would be 16% higher without four-phonon scattering, and 1% lower in the relaxation-time approximation.", "Our own correction for the longest sound waves, which phono3py's mesh samples poorly, gives 9% of the conductivity.", "The grains' walls are taken to scatter every phonon. The conductivity in grains includes 0.48 W/(m K) of tunnelling, which was calculated again with the walls' scattering added to the modes' widths. The values by axis within one grain include tunnelling.", "Tunnelling isn't calculated again for the mean values without four-phonon scattering and with one isotope of each element, but is held at 0.47 W/(m K).", "By the fitted force constants, the lowest optical mode at Γ is 62 cm⁻¹, moving the atoms mostly along a, with 93% of its kinetic energy on Bi; and the lowest mode of the waves that double the cell, at q = (0, 0, 1/2), is 18 cm⁻¹, moving the atoms mostly along b, with 62% of its kinetic energy on Bi, 24% on Ru and 14% on O. Under 40 cm⁻¹ the fit can be off by tens of cm⁻¹, and can hide a weak instability. A mode can be low because its atoms are heavy, so these shares needn't show which atom is held most loosely.", "At 600 K its phonons are strongly damped. Heat then also shifts their frequencies, which is left out, and can change the value by a third or more.", "A separate calculation of its harmonic spectrum, by frozen waves, found no imaginary mode at its own wavevectors.", "The remaining notes are on the crystal's structure and ground state.", "The crystal's relaxation began in space group P2/m with 12 atoms in the primitive cell, and ended within 0.03 Å of the higher symmetry of space group Cmmm."]}, "run_times": {"this_property": ["Drawing of randomly displaced supercells: 3 s on 4 vCPUs (AMD EPYC).", "r²SCAN single point, 62 runs (spin-polarised): from 89 s (72 atoms, 24 k-points) to 15 min (120 atoms, 36 k-points) on 16 vCPUs (Intel Xeon), summing to 4.7 h.", "phono3py and FourPhonon, phonon Boltzmann transport with three-phonon scattering and randomly sampled four-phonon processes, after a fit of force constants to given forces (12 atoms, 686 three-phonon q-points): 3.4 min on 16 vCPUs (AMD EPYC).", "Together these used 76 vCPU-hours."]}}